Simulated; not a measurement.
{"formula": "La2IBr5", "space_group": "Pm", "property": "orbital make-up of the electronic states", "method": {"name": "r²SCAN+rVV10, with Löwdin's projections of the states", "program": "our DFT code", "known_error": "In our tests on 61 crystals, our DFT code and VASP agreed within 0.05 eV on a centre and 1 point on a share nine times in ten, but another choice of orbitals often changes a share by 10 to 60% of itself, and typically moves a centre by 0.1 eV, or by 0.3 for an early metal's d and 0.7 for a metal's p."}, "notes": ["Our DFT code projects the states on free atoms' orbitals, made orthogonal by Löwdin's method, and our own script averages over energy, so counts and shares are approximate.", "A shell's centre is the mean energy of the middle 80% of its filled states, over all its element's atoms, and its marks are the means around their 10% and 90% points. Its count includes its share of the bonds, so a formally empty shell has one too.", "Energies are from the valence-band top, and states are counted down to −12 eV, or −17 for La 5d, I 5p and Br 4p. A shell may have gaps between its marks, so its centre is a mean and needn't be a level. Weight in a distant band can pull a mark far out, and the centre too.", "The shares of the highest filled and the lowest empty state are means over any states that are degenerate with them. Those within 0.3 eV can differ, since a flatter band nearby can outweigh that state.", "The rest of the states lies in shells that aren't named, such as most elements' outer s, or in no orbital, as between the atoms. Most metals' empty p shells aren't projected on, so their neighbours' counts and shares take in part of that weight.", "The d shell of La is wide enough to take in part of the neighbours' states, so its weight in the filled states can be too high.", "The f shell of La is empty in the free atom, so its count is mixed in from other states, and its weight in the filled states depends much on the projection.", "r²SCAN puts the empty f levels of La too low, so their share of the lowest empty states can be too high.", "These states are calculated without spin–orbit coupling, which would split Br 4p and I 5p.", "The remaining notes are on the crystal's structure and ground state.", "The gap of a halide in r²SCAN+rVV10 is typically 25 to 35% too narrow, by our tests.", "With spin–orbit coupling a gap in r²SCAN+rVV10 is usually too narrow, so it needn't be nearer the real one than the gap without."], "structure": {"cell": {"a": 7.907, "b": 4.53, "c": 8.144, "beta": 117.8}, "sites": [["La", "1a", 0, 0, 0], ["La", "1b", 0.3386, 0.5, 0.6675], ["I", "1a", 0.4027, 0, 0.4077], ["Br", "1a", 0.0589, 0, 0.63], ["Br", "1a", 0.5784, 0, 0.9418], ["Br", "1b", 0.2743, 0.5, 0.0156], ["Br", "1b", 0.7682, 0.5, 0.7352], ["Br", "1b", 0.9709, 0.5, 0.2485]], "relaxed_in": "r²SCAN+rVV10", "starting_structure": "a calculated one from the Open Quantum Materials Database"}, "values": {"filled_shells": {"La 5d": {"electrons_per_atom": 1.6, "centre_eV": null, "lower_mark_eV": null, "upper_mark_eV": -0.8}, "La 4f": {"electrons_per_atom": 0.2, "centre_eV": -1.36, "lower_mark_eV": -2.7, "upper_mark_eV": -0.4}, "I 5p": {"electrons_per_atom": 5.3, "centre_eV": -1.09, "lower_mark_eV": -2.9, "upper_mark_eV": -0.2}, "Br 4p": {"electrons_per_atom": 5.4, "centre_eV": -1.89, "lower_mark_eV": -3.2, "upper_mark_eV": -0.6}}, "shares_within_0.3_eV_of_the_valence_band_top_percent": {"Br 4p": 52, "I 5p": 42, "La 5d": 3, "La 4f": 1, "the rest": 1}, "shares_within_0.3_eV_of_the_conduction_band_bottom_percent": {"La 4f": 95, "La 5d": 3, "Br 4p": 1, "the rest": 1}, "shares_of_the_highest_filled_state_percent": {"Br 4p": 60, "I 5p": 37, "La 5d": 1, "the rest": 1}, "shares_of_the_lowest_empty_state_percent": {"La 4f": 69, "La 5d": 23, "Br 4p": 2, "I 5p": 1, "the rest": 5}}, "ground_state": {"method": "r²SCAN+rVV10", "program": "our DFT code", "energy_above_hull_meV_per_atom": 8, "magnetic_order": "none"}, "notes_on_the_results": {"notes": ["Part of La 5d lies far down, among the s bands, which pull its lower mark down to −12.7 eV, and can pull its centre too, which comes out at −3.19 eV, so neither is given as a value."]}, "run_times": {"this_property": ["Our DFT code, r²SCAN+rVV10 single point with density of states (8 atoms, 96 k-points, 768-point k-mesh for the density of states): 68 s on 16 vCPUs (Intel Xeon)."]}}